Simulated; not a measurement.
{"formula": "Sc2Mn2GeSiC", "space_group": "Cm", "property": "magnetic moments under pressure", "method": {"name": "r²SCAN, from cells of slightly less and more volume with the shape and atoms relaxed, at 0 K", "program": "dft", "known_error": "In our tests of r²SCAN on three strongly magnetic metals, the net moment's fall with pressure was within 12% of the measured one in two of them, but three times too small in YFe₂, and in 29 crystals whose d ln m/d ln V was 1 or more, another meta-GGA found no magnetic order in half, and typically differed by a factor of two in the rest."}, "notes": ["The remaining notes are on the crystal's structure and ground state.", "r²SCAN can give a metal moments that are too large, or that the real one lacks, and can choose the wrong order."], "values": {"log_moment_slope_with_log_volume": 2.07, "hydrostatic_bulk_modulus_GPa": 105}, "structure": {"cell": {"a": 10.533, "b": 3.614, "c": 6.738, "beta": 125.88}, "sites": [["Sc", "2a", 0, 0, 0], ["Sc", "2a", 0.1285, 0, 0.5582], ["Mn", "2a", 0.361, 0, 0.1905], ["Mn", "2a", 0.7627, 0, 0.3547], ["Ge", "2a", 0.4268, 0, 0.6178], ["Si", "2a", 0.7077, 0, 0.9451], ["C", "2a", 0.5618, 0, 0.2762]], "relaxed_in": "r²SCAN", "starting_structure": "a calculated one from the Open Quantum Materials Database"}, "ground_state": {"method": "r²SCAN", "program": "dft", "energy_above_hull_meV_per_atom": 24, "magnetic_order": "ferrimagnetic"}, "notes_on_the_results": {"notes": ["With 2% less and more volume (steps of 0.02 in ln V), and the shape and atoms relaxed, in the same magnetic order, the pressure changes by +2.18 and −2.01 GPa, which is a bulk modulus of 105 GPa. Each 1% of volume changes a by 0.38%, b by 0.32% and c by 0.36%, and the angles too.", "The integral of the spin density's size, which is 0.89 μB per atom, changes by −4.29% when squeezed and by +3.99% when stretched, so d ln m/d ln V is 2.07. The net moment changes by +0.066 and −0.056 μB per formula unit."]}, "run_times": {"this_property": ["r²SCAN relaxation in a fixed cell, 7 runs (7 atoms, 882 k-points, spin-polarised): from 20 s (1 step) to 1.8 min (4 steps) on 16 vCPUs, summing to 8.2 min."]}}